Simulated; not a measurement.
{"formula": "BaMg2Ga", "space_group": "Cmcm", "property": "relaxed structure and formation energy", "method": {"name": "r²SCAN", "program": "dft", "known_error": "On alloys and other crystals with few anions or none in our tests, it missed measured formation enthalpies by 0.05 eV per atom and volumes by 1.5% on average. Its competing phases and elements may have used any of our builds. Put on one zero, their energies agreed within 0.13 meV per atom in nine of ten, but about one magnetic run in fifty ended in another state."}, "notes": ["A learned potential took the relaxation's first steps, and DFT finished it. No distortion of lower symmetry was looked for, except any that an order of spins or orbitals brings, so the crystal may be unstable against one.", "The hull is built from a list of measured and predicted phases of these elements, in the same method. Most of those were relaxed by a learned potential and then loosely by DFT, which in a few left the potential's cell as it was.", "The states at the Fermi level are averaged over about 0.1 eV.", "The formation energy is relative to bcc Ba, hcp Mg and α-Ga.", "Our list of phases has no other structure of this formula, so none was compared."], "values": {"formation_energy_eV_per_atom": -0.27, "energy_above_hull_meV_per_atom": 20, "cohesive_energy_eV_per_atom": 2.34, "band_gap_eV": 0.0, "states_at_fermi_level_per_eV_per_atom": 0.58, "unenhanced_sommerfeld_coefficient_mJ_per_K2_per_mol_of_atoms": 1.38, "density_g_per_cm3": 3.62, "volume_Å3_per_atom": 29.35, "magnetic_order": "none", "dimensions_of_bonding": 3, "is_polar": false, "nearest_neighbours_Å": {"Mg–Ga": 2.82, "Ba–Ga": 3.51}, "neighbours": {"Ba": "3 Ga (1 at 3.51 and 2 at 3.64 Å), 10 Mg (4 at 3.73, 2 at 3.82 and 4 at 3.94 Å) and 2 Ba at 4.23 Å", "Mg": "3 Ga (1 at 2.82 and 2 at 2.85 Å), 3 Mg (1 at 3.03 and 2 at 3.21 Å) and 5 Ba (2 at 3.73, 1 at 3.82 and 2 at 3.94 Å)", "Ga": "6 Mg (2 at 2.82 and 4 at 2.85 Å) and 3 Ba (1 at 3.51 and 2 at 3.64 Å)"}, "lowest_mixture_of_other_formulas": [{"formula": "BaMgGa", "space_group": "P4/nmm", "share_of_atoms": 0.62, "formation_energy_eV_per_atom": -0.372, "structure_is_from": "OQMD"}, {"formula": "Ba2Mg17", "space_group": "R-3m", "share_of_atoms": 0.206, "formation_energy_eV_per_atom": -0.068, "structure_is_from": "the Materials Project"}, {"formula": "BaMg5Ga2", "space_group": "Immm", "share_of_atoms": 0.174, "formation_energy_eV_per_atom": -0.261, "structure_is_from": "OQMD"}], "energy_above_that_mixture_meV_per_atom": 20}, "structure": {"cell": {"a": 4.625, "b": 12.637, "c": 8.034}, "sites": [["Ba", "4c", 0, 0.0519, 0.25], ["Mg", "8f", 0, 0.3291, 0.0617], ["Ga", "4c", 0, 0.7743, 0.25]], "relaxed_in": "r²SCAN", "before_relaxation": {"source": "a calculated one from the Alexandria database", "space_group": "Cmcm", "cell": {"a": 4.652, "b": 12.586, "c": 8.059}, "sites": [["Ba", "4c", 0, 0.0542, 0.25], ["Mg", "8f", 0, 0.3348, 0.0609], ["Ga", "4c", 0, 0.7756, 0.25]]}}, "notes_on_the_results": {"notes": ["The relaxed crystal is itself among the listed phases, one from Alexandria.", "No moments survive from a start with parallel spins. The first, coarse run had moments, which died in the relaxation."]}, "run_times": {"relaxation_and_ground_state": ["The learned potential PET-MAD, first guess at the structure, which DFT may not use (8 atoms): 14 s on 4 vCPUs (AMD EPYC).", "r²SCAN single point, 4 runs (8 atoms): from 9 s (144 k-points, light settings) to 17 s (144 k-points, spin-polarised, light settings) on 4 vCPUs (AMD EPYC), summing to 54 s.", "r²SCAN relaxation, 2 runs (8 atoms, 162 k-points, spin-polarised, 5 steps): 16 to 17 s each on 16 vCPUs (AMD EPYC).", "r²SCAN single point with band energies (8 atoms, 240 k-points, bands at 168 k-points): 11 s on 16 vCPUs (AMD EPYC).", "Together these used 16 vCPU-minutes."]}}